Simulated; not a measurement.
{"formula": "GaAl3P4", "space_group": "P-43m", "property": "a calculation that gave no result", "of": {"calculation": "a search for hops corrected by DFT", "settings": {"ion": "P", "by": "interstitial", "charge": 0, "directions": 1}}, "method": {"name": "a search for hops corrected by DFT, for the crystal as relaxed in r²SCAN", "program": "UPET 0.3.1, and the DFT code"}, "notes": ["The remaining notes are on the crystal's structure and ground state.", "The gap in r²SCAN is typically 20 to 30% too narrow, by our tests."], "structure": {"cell": {"a": 5.474}, "sites": [["Ga", "1a", 0, 0, 0], ["Al", "3c", 0, 0.5, 0.5], ["P", "4e", 0.2502, 0.2502, 0.2502]], "relaxed_in": "r²SCAN", "starting_structure": "an ordered model of a disordered alloy, made by putting other elements into a structure from the Materials Project or the Crystallography Open Database and relaxing it with the learned potential PET-OMat"}, "ground_state": {"method": "r²SCAN", "program": "dft", "energy_above_hull_meV_per_atom": 3, "magnetic_order": "none"}, "notes_on_the_results": {"notes": ["No barrier is given for interstitial P in a neutral cell, since DFT didn't settle the saddle in 10 steps from the learned potential's structure. The search ran in the learned potential PET-MAD, in a supercell of 64 atoms that repeats every 10.9 Å, with the crystal's lattice held. The supercell is neutral, but its interstitial may pass charge to the crystal's bands, and a real one may be charged. As the potential relaxes it in this supercell, without DFT, the interstitial can rest in several forms. Form A is at (0.11, 0.11, 0.79), with 1 Ga at 2.21 Å and 3 Al at 2.87 to 3.19 Å. Form B, which is 0.04 eV higher, is a pair of P atoms 2.12 Å apart that share one P site. Form C, which is 0.34 eV higher, is at (0.12, 0.29, 0.60), with 1 Al at 2.21 Å, 1 more Al at 2.77 Å and 1 Ga at 2.99 Å. Form D, which is 0.35 eV higher, is at (0.21, 0.40, 0.60), with 1 Al at 2.21 Å and 2 P at 2.22 Å. In r²SCAN, form B is the lowest, and form A is 0.35 eV higher. Energies are counted from the interstitial's lowest form, and the potential's values, in the same supercell, are in brackets. Those, and the lengths of the hops, come from structures that the potential relaxed and DFT didn't. The interstitial's hops calculated in r²SCAN are one from form B to form A, in which 2 atoms move together, by 1.34 and 1.14 Å, with its saddle at −0.14 eV (0.42); one from form B to form D, in which 2 atoms move together, by 1.28 and 1.10 Å, at 2.29 eV (0.50). DFT's steps broke off before they had settled the saddle at 2.29 eV, so that energy is only the last step's, and is no result. The potential's own energies, on structures that it relaxed and DFT didn't, give 0.50 eV in this supercell. Taken as they stand, DFT's give a path along ⟨110⟩ at 2.43 eV above the saddle that has sunk lowest. That figure comes from a run that broke down, so it is no result. For such a defect a potential can be much farther from DFT than for a simple ion in a salt. In the supercell the potential has 0.50 eV for the saddle that limits its own easiest path, and on the same structures, with no atom moved, a second potential, PET-OMat, has 0.37 eV."]}, "run_times": {"this_calculation": ["The learned potential PET-MAD, relaxations and nudged elastic bands for an interstitial's hops (65 atoms, at least 12 paths, minima and saddles relaxed again with 257 atoms): 45 min on 16 vCPUs (AMD EPYC).", "The learned potential PET-MAD, finite-difference Hessian to precondition DFT's steps, 4 runs (65 atoms): 37 to 49 s each on 4 vCPUs (Intel Xeon), summing to 2.9 min.", "r²SCAN single point, 18 runs (65 atoms, 1 k-point, spin-polarised): 24 to 58 s each on 4 vCPUs, summing to 12 min.", "Together these used 13 vCPU-hours."]}}